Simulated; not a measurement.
{"material": "amorphous SiO₂/largely crystalline HfO₂ with an oxide layer of 50% Nb and 50% Ta", "family": "dipole layers between amorphous silica and largely crystalline hafnia", "design": {"dopant": "Nb", "codopant": "Ta", "share": 50}, "added_cations_1e14_per_cm2": {"Nb": 3.63, "Ta": 3.63}, "method": "Learned potentials made this structure. NEP89 quenched the two films, and PET-MAD relaxed them, and then, with every mass set to 25 u, melted the middle of the stack at 5000 K, held it at 3200 K for 4.5 ps, cooled it to 1400 K in 9 ps and then to 100 K, and relaxed it. r²SCAN at 500 eV (PAW, Γ point, dipole correction) then relaxed it for up to 12 steps, towards 0.12 eV/Å. Atoms tagged 0 stayed where the potentials put them, and those tagged 2 moved as one body. The undoped stacks' and crystalline oxides' values were calculated beforehand in the DFT code, with the same PAW files. A threshold shift is the vacuum step of a blank, which is the same stack with a layer of HfO₂, less this stack's.", "check_against_measurements": "This method missed its check: for six elements, differences between mean shifts were 0.32 V off, where 0.25 was allowed and predicting no change gives 0.44. That supports a large change's direction, and not its size. The other quantities are unchecked. No measured shift was compared for Nb.", "limits": "There is no silicon channel, gate metal or fixed charge, and the layer was put at the interface by hand. The potentials have no explicit long-range electrostatics. PET-MAD's energies favour large dipoles more than r²SCAN's do, so it probably exaggerates differences between layers. The slab's free faces can set its gap. The melt's height is fixed by an assumed volume for each oxide, which the added thickness mostly repeats.", "note": "This is one small glass. Its step scatters from glass to glass by 0.6 to 1.2 V, depending on the layer, so only the mean of many is a prediction. A state's shares are as the DFT code divides it among the atoms, and another division would give other shares.", "zero_of_the_shifts": "The blank only adds HfO₂ to HfO₂, which should shift nothing, yet its vacuum step lies 0.26 ± 0.05 V from that of the stack with no layer, for an unknown cause. So the zero of these shifts is unsure by about that much, and those from the blank were mostly more negative than the measured ones. This layer's mean shift is negative from the blank and positive from the stack with no layer, so the calculation doesn't show which way it moves a threshold.", "threshold_shift_of_all_cells_V": {"mean": -0.201, "standard_error": 0.067, "cells": 128, "mean_from_the_stack_with_no_layer": 0.063}, "r2SCAN": {"vacuum_step_hafnia_less_silica_eV": -1.408, "slab_gap_eV": 3.562, "highest_filled_state_shares": {"Si": 0.0, "O": 0.95, "Hf": 0.05, "Ta": 0.0, "Nb": 0.0}, "lowest_empty_state_shares": {"Si": 0.0, "O": 0.32, "Hf": 0.01, "Ta": 0.17, "Nb": 0.5}, "threshold_shift_V": -0.424, "largest_force_left_eV_per_angstrom": 0.088, "dopants": {"Nb": {"effective_coordination_number": 4.76, "oxygen_bond_angstrom": 1.928, "share_of_its_oxygens_on_Si": 0.11, "share_of_its_oxygens_on_Hf": 0.28}, "Ta": {"effective_coordination_number": 5.05, "oxygen_bond_angstrom": 1.946, "share_of_its_oxygens_on_Si": 0.0, "share_of_its_oxygens_on_Hf": 0.47}}, "Si_O_Si_bridges": 47, "oxygens_on_one_Si": 2, "O_O_bonds": 0}, "structure_from_the_learned_potentials": {"cell_angstrom": [10.5, 10.5, 30.0], "elements": "Si O O O O Si O Si O O O O O O O O Si O O O O Si Si O Si Si Si Si O O O O O O O O O Si O O O Si Si O O O Si O Si Si Si Si O O Si O O O O O O O Si Si O O Si Si O Si O O Hf O O O Hf O O Hf O Hf Hf Hf O O O Hf Hf Hf O O O O O O O O O O O Hf O Hf Hf O O O Hf Hf O Hf O Hf O O O O O Hf Hf O O O O O Hf O O O O Hf Hf O Hf O O O O O O O Hf Hf O O Ta O O O O Ta Ta O Nb Nb O O O O Nb O O O O O Ta Nb O O O O", "tags": "1111100110011010000000000111011101111111110010011001101101101011000000012121111111212112121212121221222211211111112122222122211122122111222212221111111111111111111111111111", "positions_angstrom": [[1.688, 8.813, 12.555], [6.295, 4.145, 11.832], [8.286, 10.052, 13.011], [2.377, 7.565, 11.742], [4.164, 0.247, 10.41], [8.188, 0.898, 6.897], [1.486, 5.811, 5.248], [2.772, 0.581, 11.12], [0.34, 6.115, 11.914], [5.612, 6.841, 7.244], [10.018, 4.666, 8.507], [8.067, 3.37, 9.884], [0.027, 8.116, 16.273], [2.063, 1.444, 7.868], [8.666, 8.962, 10.551], [3.98, 1.221, 5.919], [5.26, 0.381, 6.49], [0.76, 6.857, 7.563], [5.217, 0.581, 8.091], [10.128, 4.132, 6.001], [8.543, 2.496, 7.224], [6.962, 6.324, 8.043], [1.515, 7.2, 6.157], [6.756, 0.891, 6.085], [4.861, 9.972, 9.199], [1.824, 6.088, 11.327], [9.302, 2.391, 10.358], [8.195, 1.191, 12.837], [9.312, 0.175, 5.923], [2.617, 2.153, 11.445], [8.324, 5.662, 11.143], [2.735, 4.876, 11.902], [3.102, 7.544, 6.371], [0.18, 9.153, 12.088], [4.218, 3.146, 13.197], [2.61, 10.133, 12.404], [6.242, 9.4, 9.817], [10.268, 3.33, 12.985], [1.621, 0.064, 10.104], [10.245, 1.668, 9.245], [6.494, 5.45, 9.375], [5.864, 3.295, 13.196], [1.259, 4.335, 5.961], [4.125, 8.691, 8.506], [1.695, 5.832, 9.747], [7.865, 5.227, 7.178], [2.407, 1.551, 6.238], [8.837, 7.463, 12.868], [9.312, 5.98, 12.358], [0.943, 5.465, 8.384], [9.067, 4.085, 7.256], [7.728, 9.152, 9.242], [6.731, 1.898, 13.073], [0.387, 9.993, 7.787], [9.081, 8.921, 12.121], [10.493, 0.084, 16.302], [1.448, 0.438, 5.542], [8.536, 1.275, 11.236], [6.164, 3.97, 14.68], [7.754, 7.709, 8.476], [10.291, 3.231, 11.35], [8.077, 10.421, 8.242], [7.242, 4.618, 10.566], [2.747, 3.37, 12.52], [0.643, 8.482, 5.604], [5.111, 9.277, 6.166], [0.287, 9.986, 6.164], [4.492, 8.036, 7.049], [2.027, 2.975, 5.504], [0.948, 0.635, 8.788], [1.867, 4.512, 7.464], [1.356, 3.318, 13.449], [8.412, 9.683, 23.214], [5.058, 0.93, 15.438], [4.532, 9.676, 24.7], [5.942, 2.796, 20.796], [10.027, 0.973, 20.636], [8.948, 1.251, 18.803], [8.595, 9.87, 20.986], [2.117, 6.139, 19.144], [5.909, 9.547, 20.788], [4.81, 7.826, 20.573], [0.578, 0.922, 24.31], [2.09, 9.753, 19.544], [7.297, 0.934, 22.93], [0.736, 3.896, 18.86], [3.671, 7.594, 18.825], [5.829, 0.929, 24.324], [7.52, 6.175, 19.255], [3.17, 6.167, 23.219], [3.454, 9.638, 21.013], [1.723, 9.669, 24.738], [6.019, 6.187, 20.713], [4.532, 6.171, 24.701], [3.441, 6.258, 21.041], [1.724, 6.167, 24.738], [10.478, 5.134, 15.752], [6.977, 6.183, 24.752], [1.727, 2.668, 24.737], [0.59, 9.673, 20.962], [4.582, 4.427, 22.736], [0.58, 7.92, 24.315], [4.578, 0.924, 22.738], [0.579, 4.42, 24.314], [2.215, 2.584, 19.565], [7.29, 2.858, 17.19], [4.535, 2.679, 24.693], [8.604, 4.422, 19.234], [7.386, 2.758, 19.313], [10.152, 7.83, 20.619], [7.685, 10.017, 17.364], [4.937, 0.944, 20.634], [6.148, 7.901, 18.745], [10.035, 4.385, 20.65], [9.825, 0.934, 22.727], [3.485, 2.573, 21.143], [9.829, 7.928, 22.731], [4.582, 7.919, 22.742], [9.782, 9.683, 24.685], [5.828, 4.429, 24.326], [8.415, 6.183, 23.219], [4.912, 9.93, 17.344], [7.3, 7.931, 22.934], [6.978, 2.68, 24.746], [6.974, 9.68, 24.743], [8.691, 7.955, 19.211], [4.803, 4.486, 20.604], [7.867, 0.805, 15.296], [2.051, 0.919, 22.922], [9.783, 6.177, 24.692], [8.649, 2.614, 21.053], [8.413, 2.684, 23.215], [3.168, 9.67, 23.221], [8.721, 6.18, 21.062], [7.372, 9.606, 19.363], [5.134, 5.936, 16.753], [9.826, 4.431, 22.73], [2.055, 7.918, 22.929], [7.3, 4.436, 22.935], [2.051, 4.419, 22.924], [1.034, 0.934, 19.264], [9.785, 2.679, 24.687], [5.831, 7.927, 24.328], [3.168, 2.671, 23.216], [9.984, 2.751, 16.562], [1.598, 8.572, 14.142], [4.768, 7.734, 17.062], [7.887, 6.164, 17.147], [3.138, 8.016, 16.202], [9.38, 4.675, 13.35], [2.548, 0.4, 15.35], [3.614, 0.97, 16.795], [1.023, 3.958, 16.994], [2.366, 9.998, 17.544], [6.385, 10.205, 15.953], [9.108, 1.133, 16.756], [0.772, 6.01, 20.736], [0.727, 2.71, 21.011], [3.28, 4.373, 19.335], [9.428, 2.047, 13.533], [1.568, 9.244, 15.903], [4.575, 2.901, 16.875], [1.189, 8.016, 19.224], [2.213, 5.384, 17.21], [6.096, 4.473, 18.806], [10.472, 6.106, 18.284], [9.689, 6.499, 16.73], [5.923, 4.039, 16.627], [3.635, 1.087, 19.034], [5.992, 8.404, 15.609], [2.188, 2.448, 17.194], [6.41, 0.936, 19.236]]}, "structure_after_r2SCAN": {"cell_angstrom": [10.5, 10.5, 30.0], "elements": "Si O O O O Si O Si O O O O O O O O Si O O O O Si Si O Si Si Si Si O O O O O O O O O Si O O O Si Si O O O Si O Si Si Si Si O O Si O O O O O O O Si Si O O Si Si O Si O O Hf O O O Hf O O Hf O Hf Hf Hf O O O Hf Hf Hf O O O O O O O O O O O Hf O Hf Hf O O O Hf Hf O Hf O Hf O O O O O Hf Hf O O O O O Hf O O O O Hf Hf O Hf O O O O O O O Hf Hf O O Ta O O O O Ta Ta O Nb Nb O O O O Nb O O O O O Ta Nb O O O O", "tags": "1111100110011010000000000111011101111111110010011001101101101011000000012121111111212112121212121221222211211111112122222122211122122111222212221111111111111111111111111111", "positions_angstrom": [[1.778, 8.755, 12.482], [6.396, 4.094, 11.844], [8.371, 9.998, 12.949], [2.474, 7.562, 11.601], [4.165, 0.229, 10.41], [8.188, 0.898, 6.897], [1.486, 5.811, 5.248], [2.778, 0.576, 11.112], [0.434, 6.106, 11.905], [5.612, 6.841, 7.244], [10.018, 4.666, 8.507], [8.098, 3.346, 9.865], [0.298, 7.589, 16.15], [2.063, 1.444, 7.868], [8.715, 8.945, 10.512], [3.98, 1.221, 5.919], [5.26, 0.381, 6.49], [0.76, 6.857, 7.563], [5.217, 0.581, 8.091], [10.128, 4.132, 6.001], [8.543, 2.496, 7.224], [6.962, 6.324, 8.043], [1.515, 7.2, 6.157], [6.756, 0.891, 6.085], [4.861, 9.972, 9.199], [1.908, 6.068, 11.289], [9.346, 2.392, 10.34], [8.273, 1.131, 12.786], [9.312, 0.175, 5.923], [2.665, 2.156, 11.401], [8.416, 5.62, 11.103], [2.814, 4.864, 11.893], [3.102, 7.544, 6.371], [0.257, 9.09, 12.057], [4.298, 3.1, 13.156], [2.624, 10.131, 12.398], [6.252, 9.404, 9.815], [10.326, 3.304, 12.982], [1.614, 0.07, 10.108], [10.269, 1.693, 9.206], [6.525, 5.448, 9.389], [5.953, 3.19, 13.166], [1.259, 4.335, 5.961], [4.125, 8.691, 8.506], [1.74, 5.772, 9.726], [7.865, 5.227, 7.178], [2.407, 1.551, 6.238], [8.902, 7.426, 12.826], [9.398, 5.954, 12.318], [0.943, 5.465, 8.384], [9.067, 4.085, 7.256], [7.736, 9.152, 9.236], [6.789, 1.778, 13.02], [0.387, 9.993, 7.787], [9.159, 8.87, 12.068], [10.708, -0.412, 16.284], [1.448, 0.438, 5.542], [8.622, 1.239, 11.197], [6.321, 3.74, 14.672], [7.754, 7.709, 8.476], [10.325, 3.224, 11.346], [8.077, 10.421, 8.242], [7.295, 4.6, 10.556], [2.821, 3.351, 12.49], [0.643, 8.482, 5.604], [5.111, 9.277, 6.166], [0.287, 9.986, 6.164], [4.492, 8.036, 7.049], [2.027, 2.975, 5.504], [0.948, 0.635, 8.788], [1.867, 4.512, 7.464], [1.429, 3.266, 13.414], [8.65, 9.218, 23.145], [5.284, 0.467, 15.36], [4.77, 9.211, 24.631], [6.187, 2.341, 20.743], [10.287, 0.498, 20.578], [9.186, 0.76, 18.769], [8.848, 9.389, 20.919], [2.37, 5.693, 19.065], [6.16, 9.078, 20.725], [5.054, 7.37, 20.506], [0.816, 0.457, 24.242], [2.33, 9.261, 19.471], [7.535, 0.469, 22.862], [0.983, 3.434, 18.819], [3.892, 7.197, 18.763], [6.067, 0.464, 24.255], [7.766, 5.716, 19.191], [3.408, 5.702, 23.151], [3.695, 9.188, 20.939], [1.961, 9.204, 24.669], [6.263, 5.732, 20.653], [4.77, 5.706, 24.632], [3.682, 5.811, 20.963], [1.962, 5.702, 24.67], [10.717, 4.61, 15.653], [7.215, 5.718, 24.683], [1.965, 2.203, 24.668], [0.852, 9.192, 20.901], [4.82, 3.962, 22.667], [0.818, 7.455, 24.246], [4.816, 0.459, 22.67], [0.817, 3.955, 24.245], [2.461, 2.116, 19.494], [7.544, 2.428, 17.148], [4.773, 2.214, 24.624], [8.844, 3.962, 19.187], [7.634, 2.293, 19.275], [10.387, 7.37, 20.55], [7.909, 9.568, 17.296], [5.177, 0.484, 20.567], [6.393, 7.438, 18.674], [10.286, 3.915, 20.584], [10.063, 0.469, 22.658], [3.729, 2.09, 21.069], [10.067, 7.463, 22.662], [4.82, 7.454, 22.673], [10.02, 9.218, 24.616], [6.066, 3.964, 24.257], [8.653, 5.718, 23.151], [5.191, 9.491, 17.283], [7.538, 7.466, 22.865], [7.216, 2.216, 24.677], [7.212, 9.216, 24.674], [8.944, 7.485, 19.123], [5.046, 4.028, 20.54], [8.076, 0.433, 15.288], [2.289, 0.454, 22.854], [10.021, 5.712, 24.624], [8.898, 2.145, 20.987], [8.651, 2.219, 23.146], [3.406, 9.205, 23.152], [8.966, 5.728, 20.99], [7.614, 9.141, 19.297], [5.351, 5.509, 16.771], [10.064, 3.966, 22.661], [2.293, 7.453, 22.861], [7.538, 3.971, 22.866], [2.289, 3.954, 22.856], [1.293, 0.454, 19.214], [10.023, 2.214, 24.618], [6.069, 7.462, 24.26], [3.406, 2.206, 23.147], [10.237, 2.272, 16.579], [1.765, 8.333, 14.03], [5.011, 7.31, 16.99], [8.116, 5.647, 17.082], [3.374, 7.571, 16.101], [9.458, 4.671, 13.337], [2.754, -0.006, 15.315], [3.857, 0.539, 16.731], [1.268, 3.524, 16.95], [2.628, 9.543, 17.477], [6.624, 9.758, 15.87], [9.338, 0.673, 16.736], [1.005, 5.552, 20.637], [0.978, 2.242, 20.953], [3.518, 3.915, 19.288], [9.467, 2.022, 13.517], [1.803, 8.798, 15.856], [4.843, 2.45, 16.808], [1.392, 7.545, 19.126], [2.481, 4.932, 17.146], [6.329, 4.014, 18.765], [10.713, 5.594, 18.127], [9.905, 5.993, 16.592], [6.175, 3.626, 16.621], [3.902, 0.642, 18.939], [6.255, 7.935, 15.559], [2.445, 2.015, 17.152], [6.66, 0.474, 19.195]]}, "run_times": ["melt and quench of 2 cells with the learned potential PET-MAD, 64 runs (172 atoms): 2,566 to 5,999 s each on 4 vCPUs (AMD EPYC, Intel Xeon).", "r²SCAN relaxation, 128 runs (172 atoms): 135 to 1,030 s each on 16 vCPUs (AMD EPYC, Intel Xeon).", "HSE06 single point, 4 runs (172 atoms): 442 to 1,088 s each on 16 vCPUs (AMD EPYC, Intel Xeon)."]}